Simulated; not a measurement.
{"fragment": "CH3", "formula": "CH3", "covered_by": "acac*, 3 in the cell, or 1.8 a nm²", "abbreviations": {"acac": "acetylacetonate, C5H7O2"}, "face": "Ru(10-15)", "about": "Part of a network of reactions for the thermal atomic layer deposition of Ru on itself. The slab was cut from the crystal at rev-vdW-DF2's lattice (a = 2.711, c = 4.276 Å), and is 7.2 Å thick, with its lowest 50% of atoms held. It has narrow (0001) terraces, between steps of both close-packed sorts. In rev-vdW-DF2's tests of this slab with Cl, CO and an adatom, a finer k-mesh than the energies' moved an energy of adsorption by up to 0.01 eV (0.6%), a wider cell (where the site was the same) by 0.01 eV (0.6%), and more held layers by 0.13 eV (7.0%), where the percentages are of those energies' mean size.", "method": "Plane-wave PAW DFT in our DFT code. rev-vdW-DF2 made the structures and vibrations, from starts that learned potentials proposed, and r²SCAN+rVV10, optB88-vdW and RPBE are single points on those structures. optB88-vdW is close kin to rev-vdW-DF2, so their agreement shows little. RPBE has no dispersion, so it binds large fragments too weakly, to the slab and to each other. A star marks what is adsorbed. Energies are electronic, with no zero-point energy unless they say so. PET-MAD ran with D3 dispersion. The slab is Ru100, with its lowest 50 atoms held, in a cell of 1.69 nm² by 25 Å, with a dipole correction. Its k-mesh is 2×2 shifted for structures and 2×2 shifted for energies, which are extrapolated from a Gaussian smearing of 0.2 eV. Each energy had a search for lower electronic states. rev-vdW-DF2's also tested for a magnet, and the other methods have spin only where it found one. In a bond or a structure the slab's atoms are marked (s) and the layer's (l), and z is from the slab's highest atom under the layer alone. Atoms count as bonded within 1.22 times the sum of their covalent radii plus 0.1 Å, and hollows of different stacking aren't told apart. Wavenumbers are with the slab held still, so by the reduced mass the stretch of a bond to one of its atoms is too low, by up to about half where that atom is much the lighter. The layer is held still too, so the stretch of a heavy atom's bond to one of its light atoms can be several times too low. The layer's copies are spectators, and whatever the equation names is added to them. Every structure has that same count, which stay whole on the slab but are arranged anew, and its energy is taken against the layer alone, as its own search arranged it, which needn't be the lowest way. What is added can squeeze the spectators into the rest of a small cell, which can cost more than on a wide face at this coverage. Only a metal atom that is added, bare or in a complex, may bond to spectators, and not if one of its ligands is their like. Any other bond to one counts as another species, and so as another step. Whether such a layer would form, or last at a process's temperature, isn't tested here.", "the_layer_alone_in_rev-vdW-DF2": {"copies_by_their_bonds": {"C to 1 Ru (×2); O to 1 Ru; O to 2 Ru": 1, "O to 2 Ru (×2)": 1, "C to 1 Ru (×2); O to 1 Ru (×2)": 1}}, "known_errors": ["Against 9 binding energies of H, O and small molecules on Ru, Rh and Ir, derived from measurements, the mean absolute error was 0.33 eV (29% of the mean size) in rev-vdW-DF2, 0.49 (43%) in r²SCAN+rVV10, 0.33 (29%) in optB88-vdW and 0.29 (25%) in RPBE. In rev-vdW-DF2, all of them were too strong. RPBE's error is mostly that of NH₃ and two alkanes, which it binds too weakly or not at all. In rev-vdW-DF2, 7 differences between them of over 0.2 eV (0.61 on average) were 25% off, and 100% had the right sign. So rev-vdW-DF2 missed our pass mark (0.2 eV and 25%, with differences under 50% off and 85% right in sign). Trends between faces are barely tested. No measured case had a halogen, a precursor or a large ligand, or was on Mo or a compound.", "That check is of clean faces. Among spectators only two values were checked, water's binding among O on Ru and CO's barrier to burning among O on Rh (with 0.44 of a layer, against the measured 0.5), and the mean absolute error was 0.18 eV (20% of the mean size) in rev-vdW-DF2, 0.33 (37%) in r²SCAN+rVV10, 0.18 (21%) in optB88-vdW and 0.27 (30%) in RPBE. These are too few for a pass.", "A lower arrangement may exist. A fragment that is no step's reactant has seldom had such a start.", "Of 161 random states and tops on covered faces, a search twice as long from another seed found one lower by over 0.1 eV for 29 (18%), by 1.12 eV at most, and only a higher one for 25. It found one for 1 of the 2 that had none.", "In 14 random cases with no spin in the narrower cells, VASP's r²SCAN+rVV10 gave the saddles' heights over their two ends within 0.008 eV of this program's on average (1.0% of their mean size), and 0.04 eV at worst."], "search": "The learned potential PET-MAD relaxed 66 starts, and then 32 changes to the lowest. Some were set aside, as it bonded to a spectator (7 starts); a spectator broke up (4 starts). Another learned potential relaxed the lowest again. DFT relaxed 4 of the proposed structures.", "reaction": "CH3(g) → CH3*", "its_energy_eV": {"covered": {"rev-vdW-DF2": -2.73, "r²SCAN+rVV10": -2.73, "optB88-vdW": -2.55, "RPBE": -1.8, "range": "0.93 eV, 38% of their mean size (0.18 eV without RPBE)", "signs": "agree"}, "clean": {"rev-vdW-DF2": -2.63, "r²SCAN+rVV10": -2.6, "optB88-vdW": -2.55, "RPBE": -2.11}}, "rise_from_the_clean_face_eV": {"rev-vdW-DF2": -0.1, "r²SCAN+rVV10": -0.13, "optB88-vdW": 0.0, "RPBE": 0.31, "range": "0.44 eV, 326% of their mean size (0.13 eV without RPBE)", "signs": "differ, but only by RPBE's"}, "in_rev-vdW-DF2": {"bonded": "C to 2 Ru", "bonded_on_the_clean_face": "C to 2 Ru; H to 1 Ru", "bonds_to_the_slab_Å": {"C1–Ru(s)": [2.16, 2.28]}, "own_bonds_Å": {"C1–H2": 1.1, "C1–H3": 1.1, "C1–H4": 1.14}, "bader_charge_e": -0.27, "bader_charges_e": {"C1": -0.36, "H2": 0.04, "H3": 0.04, "H4": 0.0}, "work_function_eV": {"the_layer_alone": 4.04, "with_it": 4.36}, "wavenumbers_cm-1": "82 174 237 400 494 604 1181 1280 1371 2547 2915 2988", "to_the_nearest_spectators_Å": ["H2–O(l) 3.45", "H4–O(l) 3.52", "H3–C(l) 3.81"], "structure_Å": "C1 0.00 0.00 1.69; H2 -0.98 -0.33 2.08; H3 0.40 0.84 2.28; H4 0.75 -0.83 1.92; Ru(s) -0.51 1.19 -0.05; Ru(s) 0.78 -1.20 -0.09; O(l) -3.16 -2.82 1.10; O(l) 2.30 -3.99 1.89; C(l) 3.94 2.24 2.04"}, "notes": ["Some of the clean face's values are from a cell of another width."], "run_times": ["a search for a fragment's layers with the learned potential PET-MAD (240 atoms): 7,437 s on 16 vCPUs (AMD EPYC).", "anneals by molecular dynamics, and relaxations with a learned potential, and not DFT (142 atoms): 126 s on one shared H100.", "relaxations with a learned potential, and not DFT, 2 runs (142 to 146 atoms): 3 s each on one shared H100.", "rev-vdW-DF2 relaxation of a slab in our DFT code, 8 runs (142 to 146 atoms): 330 to 1,656 s each on 16 vCPUs (AMD EPYC, Intel Xeon).", "rev-vdW-DF2 single point on a slab in our DFT code, with a search for lower electronic states, 4 runs (142 to 146 atoms): 78 to 812 s each on 16 vCPUs (AMD EPYC).", "a search for a fragment's poses with the learned potential PET-MAD (104 atoms): 261 s on 16 vCPUs (Intel Xeon).", "a search for a fragment's poses among spectators with the learned potential PET-MAD (146 atoms): 1,212 s on 16 vCPUs (Intel Xeon).", "r²SCAN+rVV10 single point on a slab in our DFT code, with a search for lower electronic states, 2 runs (142 to 146 atoms): 658 to 1,121 s each on 16 vCPUs (Intel Xeon).", "optB88-vdW single point on a slab in our DFT code, with a search for lower electronic states, 2 runs (142 to 146 atoms): 127 to 242 s each on 16 vCPUs (Intel Xeon).", "RPBE single point on a slab in our DFT code, with a search for lower electronic states, 2 runs (142 to 146 atoms): 64 to 207 s each on 16 vCPUs (AMD EPYC, Intel Xeon).", "rev-vdW-DF2 force constants of an adsorbate by finite differences in our DFT code (146 atoms): 1,334 s on 16 vCPUs (Intel Xeon)."]}